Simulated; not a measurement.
{"formula": "AgH3F6", "space_group": "P-1", "property": "spin–orbit splittings at the band edges", "method": {"name": "r²SCAN with spin–orbit coupling", "program": "dft", "known_error": "In our tests on 11 semiconductors with no atom heavier than tellurium, r²SCAN's split-off energies were typically 5% under the measured ones (in Carrier and Wei, arXiv:cond-mat/0403409), while its gaps are usually too narrow, and its spin splittings have had only one test against measurement (Sakano et al., arXiv:1205.3005)."}, "notes": ["The bands, and so the gap, were made self-consistent with spin–orbit coupling, with no atom moved.", "The crystal has an inversion, which with time reversal keeps every level twofold, so no band's spins are split.", "Coordinates of k are in the reciprocal axes of the conventional cell.", "The remaining notes are on the crystal's structure and ground state.", "In our tests on oxides and fluorides of Cu or Ag that is beyond divalent, the gap in r²SCAN+rVV10 was typically 45 to 65% narrower than HSE06's, which may itself be too wide."], "values": {"r²SCAN_gap_without_the_coupling_eV": 0.89, "r²SCAN_gap_with_the_coupling_eV": 0.87, "valence_top_at": "zone-boundary point k = (0.5, −0.5, 0)", "conduction_bottom_at": "near k = (−0.38, 0.38, 0.42)", "valence_spin_splitting_meV": 0, "valence_spin_splitting_coefficient_α_eV_Å": 0, "conduction_spin_splitting_meV": 0, "conduction_spin_splitting_coefficient_α_eV_Å": 0}, "structure": {"cell": {"a": 5.137, "b": 5.836, "c": 7.273, "alpha": 95.41, "beta": 98.79, "gamma": 98.04}, "sites": [["Ag", "1a", 0, 0, 0], ["Ag", "1e", -0.5, -0.5, 0], ["H", "2i", -0.0068, 0.5058, 0.3069], ["H", "2i", 0.2553, 1.0047, 0.6185], ["H", "2i", 0.7514, 0.7377, 0.5803], ["F", "2i", 0.2837, 0.4228, 0.7588], ["F", "2i", 0.2091, -0.0829, 0.717], ["F", "2i", 0.1525, 0.7304, 0.0541], ["F", "2i", 0.173, 0.4944, 0.3608], ["F", "2i", 0.3102, 0.1186, 0.4437], ["F", "2i", 0.3572, 0.1986, 0.0795]], "relaxed_in": "r²SCAN+rVV10", "starting_structure": "a calculated one from the Alexandria database"}, "ground_state": {"method": "r²SCAN+rVV10", "program": "dft", "energy_above_hull_meV_per_atom": 27, "magnetic_order": "none"}, "notes_on_the_results": {"notes": ["Without the coupling, neither edge is a threefold level that lies clear of the other bands, so no split-off energy is given."]}, "run_times": {"this_property": ["r²SCAN single point (20 atoms, 48 k-points): 15 s on 4 vCPUs (Intel Xeon).", "r²SCAN single point (20 atoms, 200 k-points): 11 s on 16 vCPUs (Intel Xeon).", "r²SCAN single point with band energies, 2 runs (20 atoms, 112 k-points): 12 s (bands at 29 k-points) and 18 s (bands at 293 k-points) on 16 vCPUs (Intel Xeon).", "r²SCAN+SOC single point with band energies (20 atoms, 72 k-points, with a search for the band edges over many further k-points): 21 s on 16 vCPUs (Intel Xeon).", "Together these used 18 vCPU-minutes."]}}